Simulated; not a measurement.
{"formula": "CsThTe2Br", "space_group": "P2_1/m", "property": "electric field gradients and quadrupole couplings", "method": {"name": "r²SCAN+rVV10", "program": "dft", "known_error": "In our tests on 74 crystals, 83 quadrupole couplings of various elements lay typically 10% from the measured ones, and within 25% four times in five, though small ones can be far off."}, "notes": ["The gradients are for atoms at rest. Vzz is the tensor's principal value of largest size. A coupling is the size of eQVzz/h, for the isotope's tabulated quadrupole moment Q (Stone, IAEA, INDC(NDS)-0833, 2021). A site's number counts its element's sites in the structure's order.", "Spin–orbit coupling is left out, which can move the gradients at and beside Th and Te. In our tests it moved some heavy elements' by next to nothing, and Bi's in Bi₂Se₃ by over half.", "We haven't compared a gradient at Th with measurement, so the known error doesn't cover it.", "The remaining notes are on the crystal's structure and ground state.", "The gap in r²SCAN+rVV10 is typically 20 to 30% too narrow, by our tests."], "caution": "The crystal's structure or ground state is in some doubt; see the notes after the results.", "values": {"sites": {"Cs": {"Vzz_1e21_V_per_m2": -4.75, "asymmetry": 0.3, "isotope": "133Cs", "quadrupole_coupling_size_MHz": 0.394, "highest_NQR_line_MHz": 0.084}, "Th": {"Vzz_1e21_V_per_m2": 6.36, "asymmetry": 0.13, "isotope": "229Th", "quadrupole_coupling_size_MHz": 478, "highest_NQR_line_MHz": 143}, "Te1": {"Vzz_1e21_V_per_m2": -1.67, "asymmetry": 0.69}, "Te2": {"Vzz_1e21_V_per_m2": -2.5, "asymmetry": 0.32}, "Br": {"Vzz_1e21_V_per_m2": 6.87, "asymmetry": 0.46, "Vzz_axis": "towards a neighbouring Th", "isotope": "79Br", "quadrupole_coupling_size_MHz": 51.3, "highest_NQR_line_MHz": 26.5}}}, "structure": {"cell": {"a": 9.989, "b": 4.578, "c": 9.903, "beta": 107.45}, "sites": [["Cs", "2e", 0.2077, 0.25, 0.2954], ["Th", "2e", 0.3496, 0.25, 0.8084], ["Te", "2e", 0.6114, 0.25, 0.3825], ["Te", "2e", 0.6777, 0.25, 0.9753], ["Br", "2e", 0.0558, 0.25, 0.6818]], "relaxed_in": "r²SCAN+rVV10", "starting_structure": "a calculated one from the Alexandria database"}, "ground_state": {"method": "r²SCAN+rVV10", "program": "dft", "energy_above_hull_meV_per_atom": 48, "magnetic_order": "none"}, "notes_on_the_results": {"notes": ["By Löwdin's projections, Br's p orbital along the axis of Vzz holds 1.69 electrons, and the two across it 1.82 each on average. These counts move charge from anions to cations, so they compare only between sites with like neighbours, and to about 0.03 electron. In our tests an imbalance of under 0.2 electron followed the gradient poorly.", "The remaining notes are on the crystal's structure and ground state.", "The crystal's relaxation moved far from the starting structure."]}, "run_times": {"this_property": ["r²SCAN+rVV10 single point with electric field gradients (10 atoms, 100 k-points): 13 s on 16 vCPUs (Intel Xeon).", "r²SCAN+rVV10 single point (10 atoms, 100 k-points): 25 s on 16 vCPUs (Intel Xeon).", "Together these used 10 vCPU-minutes."]}}